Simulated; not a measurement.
{"formula": "HgCoNpO6", "space_group": "P-31c", "property": "relaxed structure and formation energy", "method": {"name": "r²SCAN+U (U = 2.3 eV on Co)", "program": "dft", "known_error": "On oxides and halides with a U in our tests, it missed measured formation enthalpies by 0.03 eV per atom and volumes by 1% on average."}, "notes": ["A learned potential took the relaxation's first steps, and DFT finished it. No distortion of lower symmetry was looked for, except any that an order of spins or orbitals brings, so the crystal may be unstable against one.", "The values with spin–orbit coupling rest on a further run, with no atom moved. All the others leave it out. With Pa to Cm we haven't tested the coupling's effect on the formation energy against measurement, and it can differ much between functionals and between programs.", "The hull is built from a list of measured and predicted phases of these elements, in the same method. Most of those were relaxed by a learned potential and then loosely by DFT, which in a few left the potential's cell as it was.", "The energies of the metals with a U, and of O₂, F₂ and Cl₂, each have a shift that is fitted to measured formation enthalpies.", "Our list of phases has no other structure of this formula, so none was compared.", "Neptunium has no stable isotope, so this crystal is radioactive.", "Its two gaps alone don't show whether spin–orbit coupling has inverted the bands.", "In a compound of low-spin Fe, Co or Ni without moments, the gap in r²SCAN+U can be too wide as well as too narrow.", "With spin–orbit coupling a gap in r²SCAN+U is usually too narrow, unless the bands are inverted, so it needn't be nearer the real one than the gap without."], "caution": "Some of these results are doubtful; see the notes after them.", "values": {"formation_energy_eV_per_atom": -1.716, "energy_above_hull_meV_per_atom": 104, "band_gap_eV": 0.45, "gap_is_direct": true, "least_direct_gap_eV": 0.45, "density_g_per_cm3": 8.58, "volume_Å3_per_atom": 12.74, "magnetic_order": "none", "list_of_orders": [{"order": "no moments", "energy_meV_per_magnetic_atom": 0}, {"order": "parallel spins (2.9 μB on Co)", "energy_meV_per_magnetic_atom": 702}], "formation_energy_with_spin_orbit_eV_per_atom": -1.757, "band_gap_with_spin_orbit_eV": 0.16, "least_direct_gap_with_spin_orbit_eV": 0.16, "dimensions_of_bonding": 3, "is_polar": false, "nearest_neighbours_Å": {"Co–O": 1.91, "Np–O": 2.02, "Hg–O": 2.35}, "neighbours": {"Hg": "6 O at 2.35 Å [HgO₆ octahedron]", "Co": "6 O at 1.91 Å [CoO₆ octahedron, angles 84 to 92°]", "Np": "6 O at 2.02 Å [NpO₆ octahedron, angles 78 to 95°]", "O": "1 Co at 1.91 Å, 1 Np at 2.02 Å and 1 Hg at 2.35 Å"}, "shortest_distances_of_other_pairs_Å": {"Co–Np": 2.99, "Hg–Co": 3.88, "Hg–Np": 3.88}, "lowest_mixture_of_other_formulas": [{"formula": "HgNpO4", "space_group": "Cmmm", "share_of_atoms": 0.667, "formation_energy_eV_per_atom": -2.22, "structure_is_from": "our own calculations"}, {"formula": "Co3O4", "space_group": "Fd-3m", "share_of_atoms": 0.259, "formation_energy_eV_per_atom": -1.309, "structure_is_from": "the Materials Project"}, {"formula": "O2", "share_of_atoms": 0.074}], "energy_above_that_mixture_meV_per_atom": 104}, "structure": {"cell": {"a": 5.176, "c": 9.882}, "sites": [["Hg", "2b", 0, 0, 0], ["Co", "2c", "1/3", "2/3", 0.25], ["Np", "2d", "2/3", "1/3", 0.25], ["O", "12i", 0.0159, 0.3705, 0.1432]], "relaxed_in": "r²SCAN+U (U = 2.3 eV on Co)", "before_relaxation": {"source": "a calculated one from the Alexandria database", "space_group": "P-31c", "cell": {"a": 5.208, "c": 10.142}, "sites": [["Hg", "2b", 0, 0, 0], ["Co", "2c", "1/3", "2/3", 0.25], ["Np", "2d", "2/3", "1/3", 0.25], ["O", "12i", 0.015, 0.3707, 0.144]]}}, "notes_on_the_results": {"notes": ["With a gap as narrow as this crystal's, r²SCAN+U can put the wrong valley lowest, as it does in Ge.", "Through its 6 O, Hg shares corners with 6 Co and 6 Np. Through its 6 O, Co shares edges with 3 Np, and corners with 6 Hg. Through its 6 O, Np shares edges with 3 Co, and corners with 6 Hg.", "The formation energy is relative to solid Hg, Co's fitted energy, α-Np and O₂'s fitted energy.", "This is the lowest state found from seven collinear starts. The list's distances and energies, per Co, are from rougher runs with fewer k-points, on the structure relaxed from parallel spins. With the two compared states relaxed and with the full k-points, this state lies 308 meV per Co below parallel spins. Of the final runs with clear moments, the lowest is antiferromagnetic, with moments of up to 2.8 μB, and lies 41 meV per Co above the ground state.", "Occupations of the d shells' natural orbitals, out of 1 for each spin, with U = 2.3 eV on Co: Co, 0.98 × 2, 0.97, 0.34 × 2 in both spins.", "A run that starts from free atoms' orbitals, with high parallel spins, ends instead in a metal with moments of 2.8 μB. That lies 118 meV per atom above the lowest state that a search of the orbitals finds, with both on a starting guess that a learned potential had relaxed and DFT hadn't.", "The band gap is direct, at Γ."]}, "run_times": {"relaxation_and_ground_state": ["The learned potential PET-OMat, first guess at the structure, which DFT may not use (18 atoms): 6 s on 4 vCPUs (Intel Xeon).", "r²SCAN+U single point, 12 runs (18 atoms): from 7 s (108 k-points, light settings) to 4.3 min (48 k-points, spin-polarised) on 4 vCPUs (AMD EPYC), summing to 14 min.", "r²SCAN+U single point, 12 runs (spin-polarised): from 11 s (18 atoms, 144 k-points, light settings) to 3.8 min (36 atoms, 72 k-points) on 16 vCPUs, summing to 9.4 min.", "r²SCAN+U search for the lowest filling of the orbitals, 2 runs (18 atoms, 12 k-points, spin-polarised, light settings): 3.1 to 3.5 min each on 4 vCPUs (AMD EPYC).", "r²SCAN+U relaxation, 8 runs: from 14 s (18 atoms, 75 k-points, spin-polarised, 2 steps) to 16 min (36 atoms, 45 k-points, spin-polarised, 29 steps) on 16 vCPUs, summing to 22 min.", "r²SCAN+U single point with band energies (18 atoms, 196 k-points, bands at 72 k-points): 9 s on 16 vCPUs (AMD EPYC).", "r²SCAN+U single point with band energies (18 atoms, 196 k-points, bands at 3 k-points): 13 s on 4 vCPUs (AMD EPYC).", "r²SCAN+U+SOC single point with band energies, 2 runs (18 atoms, 75 k-points): 38 s (bands at 10 k-points) and 89 s (with a search for the band edges over many further k-points) on 16 vCPUs (AMD EPYC).", "Together these used 10 vCPU-hours."]}}